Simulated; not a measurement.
{"formula": "HgRe2O8", "space_group": "P-3", "property": "orbital make-up of the electronic states", "method": {"name": "r²SCAN+rVV10, with Löwdin's projections of the states", "program": "our DFT code", "known_error": "In our tests on 61 crystals, our DFT code and VASP agreed within 0.05 eV on a centre and 1 point on a share nine times in ten, but another choice of orbitals often changes a share by 10 to 60% of itself, and typically moves a centre by 0.1 eV, or by 0.3 for an early metal's d and 0.7 for a metal's p."}, "notes": ["Our DFT code projects the states on free atoms' orbitals, made orthogonal by Löwdin's method, and our own script averages over energy, so counts and shares are approximate.", "A shell's centre is the mean energy of the middle 80% of its filled states, over all its element's atoms, and its marks are the means around their 10% and 90% points. Its count includes its share of the bonds, so a formally empty shell has one too.", "What a shell has below the lowest energy that is counted, as in the 2s bands of N, O and F, is left out, so its count can be short.", "Energies are from the valence-band top, and states are counted down to −12 eV, or −17 for Hg 5d. A shell may have gaps between its marks, so its centre is a mean and needn't be a level. Weight in a distant band can pull a mark far out, and the centre too.", "The shares of the highest filled and the lowest empty state are means over any states that are degenerate with them. Those within 0.3 eV can differ, since a flatter band nearby can outweigh that state.", "These states are calculated without spin–orbit coupling, which would split Hg 5d and Re 5d.", "The remaining notes are on the crystal's structure and ground state.", "The gap in r²SCAN+rVV10 is typically 20 to 30% too narrow, by our tests."], "caution": "Some of these results are doubtful; see the notes after them.", "structure": {"cell": {"a": 5.468, "c": 7.338}, "sites": [["Hg", "1a", 0, 0, 0], ["Re", "2d", "1/3", "2/3", 0.2673], ["O", "2d", "1/3", "2/3", 0.499], ["O", "6g", 0.0439, 0.3575, 0.1878]], "relaxed_in": "r²SCAN+rVV10", "starting_structure": "a calculated one, made by putting other elements into a structure from the Materials Project or the Crystallography Open Database and relaxing it with the learned potential PET-OMat"}, "values": {"filled_shells": {"Hg 5d": {"electrons_per_atom": 9.9, "centre_eV": -4.17, "lower_mark_eV": -5.8, "upper_mark_eV": -1.3}, "Re 5d": {"electrons_per_atom": 3.9, "centre_eV": -4.28, "lower_mark_eV": -5.4, "upper_mark_eV": -3.0}, "O 2p": {"electrons_per_atom": 4.7, "centre_eV": -2.21, "lower_mark_eV": -5.0, "upper_mark_eV": -0.4}}, "shares_within_0.3_eV_of_the_valence_band_top_percent": {"O 2p": 78, "Hg 5d": 18, "Re 5d": 2, "the rest": 3}, "shares_within_0.3_eV_of_the_conduction_band_bottom_percent": {"Re 5d": 35, "O 2p": 25, "the rest": 40}, "shares_of_the_highest_filled_state_percent": {"O 2p": 78, "Hg 5d": 19, "Re 5d": 1, "the rest": 2}, "shares_of_the_lowest_empty_state_percent": {"Re 5d": 37, "O 2p": 25, "the rest": 38}}, "ground_state": {"method": "r²SCAN+rVV10", "program": "our DFT code", "energy_above_hull_meV_per_atom": 40, "magnetic_order": "none"}, "notes_on_the_results": {"notes": ["The rest of the states lies in shells that aren't named, such as most elements' outer s, or in no orbital, as between the atoms. At the conduction-band bottom it is so large that the named shells are a poor description. Most metals' empty p shells aren't projected on, so their neighbours' counts and shares take in part of that weight.", "The remaining notes are on the crystal's structure and ground state.", "The crystal's relaxation moved far from the starting structure.", "The crystal lies 40 meV per atom above another structure of this formula, one built by analogy with a form of PbRe₂O₈, in space group P31m."]}, "run_times": {"this_property": ["Our DFT code, r²SCAN+rVV10 single point with density of states (11 atoms, 144 k-points, 1,152-point k-mesh for the density of states): 11 s on 16 vCPUs (AMD EPYC)."]}}